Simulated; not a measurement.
{"formula": "Y3Rh7Si4", "space_group": "C2/m", "property": "Bader charges", "method": {"name": "r²SCAN, with Bader's analysis of the density", "program": "our DFT code", "known_error": "In our tests on over 100 crystals, our DFT code's and VASP's mean charges of an element differed by 0.01 e in the median, and by about 0.3 e at most, in perchlorates, where our DFT code's match a calculation with all the electrons."}, "notes": ["Sites are numbered by element in the order of the structure's list, and are given only where an element's atoms differ by 0.05 e or more.", "A Bader charge is not an oxidation state: in a salt it's usually smaller, and in an alloy it also counts how the atoms share the space.", "Our own script averages the atoms' charges, and gives any maximum of the density on a bond between two like atoms of a non-metal or metalloid to those atoms.", "Electrons between the atoms, as in an electride, count as an atom's unless the density has a maximum there."], "structure": {"cell": {"a": 15.109, "b": 3.986, "c": 9.153, "beta": 125.01}, "sites": [["Y", "2a", 0, 0, 0], ["Y", "4i", 0.3312, 0, 0.336], ["Rh", "2c", 0, 0, 0.5], ["Rh", "4i", 0.1645, 0, 0.4214], ["Rh", "4i", 0.304, 0, 0.9531], ["Rh", "4i", 0.4955, 0, 0.7296], ["Si", "4i", 0.1132, 0, 0.8366], ["Si", "4i", 0.3338, 0, 0.7186]], "relaxed_in": "r²SCAN", "starting_structure": "a calculated one from the Alexandria database"}, "values": {"mean_charges_e": {"Y": 1.75, "Rh": -0.94, "Si": 0.32}, "charges_of_unlike_sites_e": {"Rh1": -0.78, "Rh2": -0.97, "Rh3": -1.0, "Rh4": -0.92, "Si1": 0.2, "Si2": 0.45}, "mean_basin_volumes_Å3": {"Y": 13.6, "Rh": 18.9, "Si": 13.2}}, "ground_state": {"method": "r²SCAN", "program": "our DFT code", "energy_above_hull_meV_per_atom": 39, "magnetic_order": "none"}, "run_times": {"this_property": ["Our DFT code, r²SCAN single point with Bader charges (14 atoms, 432 k-points): 31 s on 16 vCPUs (AMD EPYC)."]}}